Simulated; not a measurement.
{"subject": "A step of wet etching: the Ga–O bond of Ga(OH)₂(H₂O)–OZn(OH)(H₂O)₂, attacked in water by water, with 3 further water molecules", "context": "The cluster is a free molecule that stands for one site of an oxide of In, Ga, Zn or Sn, such as IGZO or ITO, with no lattice to hold it. A metal starts with at most four neighbours here, fewer than it has in many solids, and so may react far more easily than its film. Its levels include its uptake of water, which is taken to be fast, so they aren't like for like with a nonmetal's. It can take up only the case's own few waters, which it shares with any second metal, so it may still have too few. The etchant is met in rinses and every aqueous bath. Clusters and etchants are crossed systematically, so this needn't be a workable etch, and one step's rate isn't a film's etch rate.", "cluster_smiles": "[OH][Zn](<-[OH2])(<-[OH2])[O:2][Ga:1]([OH])([OH])<-[OH2]", "etchant_smiles": "[OH2:3]", "numbered_atoms": "1 is the centre, 2 leaves it, and 3 or an atom like it attacks. Protons on N, O, S and halogens are free to move, so the names are of the starting forms.", "total_charge": 0, "method": {"search": "A learned potential (OrbMol-v2), with a correction for the solvent that we fitted to DFT, searched at random for the complexes, intermediates and saddles, with protons passing directly or by way of the other molecules. It kept only paths on which the named etchant breaks the named bond, though a water may bind the centre too, and which leave the cluster's other bonds whole. So an attack by another of the molecules, on another bond or on a capping group may be faster. It also left out structures with a further bridge to a metal, which can be much lower. Most of that search ran on a quicker network that we taught to copy the potential, which then refined the lowest. A second search tried more of the waters on each metal, and other ways of sharing them and their protons, at the minima and saddles of the likelier paths, and a third did so again at those that then seemed to decide the barrier. DFT converged those that seemed clearly lower, and ωB97M-V chose among them. B3LYP-D4 binds each of a metal's ligands about 10 kJ/mol more weakly than ωB97M-V. That, and its liking for H₃O⁺, were then allowed for in choosing those forms, the paths and the side wells. All structures are closed shells, so no path by way of radicals, or of the solid's own electrons and holes, was searched.", "structures_and_vibrations": "B3LYP-D4 in PySCF, in a C-PCM continuum of water with SMD's radii (but at least 2 Å for metals), then converged the lowest candidates, followed each saddle downhill to both its ends by relaxations in short steps, and gave the vibrations, by differences of its forces. Its basis is def2-SVP on H to F, and def2-TZVP on heavier atoms without the main groups' f functions, with diffuse functions on N, chalcogens and halogens. Every structure, vibration and energy here is from DFT or beyond. ", "energies": "Final energies are single points by PySCF, in the def2-TZVPD basis with density fitting, in SMD's continuum of water at 25 °C, with SMD18's radii for Br and I and at least 2 Å for each metal. Elements past Kr have def2's scalar-relativistic core potentials, and there is no other relativity, no spin–orbit coupling and no counterpoise correction. The second continuum is C-PCM, with 1.2 times the van der Waals radii (1.32 Å for H, and at least 2.4 Å for metals) and no surface tensions. The values in a vacuum are on the same structures. There most ions with two or more negative charges don't bind their last electrons, which only the basis holds in. CCSD(T) is a composite estimate of its basis limit in a vacuum, with ωB97M-V's solvation energy added: Hartree–Fock in quadruple zeta, MP2's correlation extrapolated from triple and quadruple zeta (both by PySCF), and Psi4's DLPNO-CCSD(T) less its local MP2 in triple zeta, with its normal cut-offs, but for a tight one on pairs and looser ones on triples. The bases are jun-cc-pV(n+d)Z for H, B to F and Al to Cl, cc-pwCVnZ for the d block, and aug-cc-pwCVnZ less its highest diffuse shell for the heavier p block, with core potentials from Cu on. The d block's outer cores and the heavier p block's d shells are correlated, and other cores are frozen. On 14 small reactions of ours, the local approximation was 0.014 eV (0.6% of their mean size) from canonical CCSD(T) on average, and at most 0.04 eV (3%), and bound every complex a little too weakly. ωB97M-V was repeated in def2-QZVPPD, as a check of the basis. Psi4 repeated ωB97M-V as a second code, with PCMSolver's IEF-PCM on the same spheres, in the median of five tilings. It began from PySCF's orbitals in a small basis, and took from PySCF SMD's surface tensions and any core potentials' integrals.", "charges_and_bond_orders": "Charges, Wiberg's bond orders (both in intrinsic atomic orbitals) and frontier levels are ωB97M-V's in SMD. Atoms are numbered by their lines in that point's own structure, and angles are in degrees.", "free_energies": "A free energy adds to each method's energy the zero-point and thermal terms of a rigid rotor and harmonic oscillator, with Grimme's free-rotor entropy for soft modes, at 1 mol/L. Each state is the lowest arrangement that was found for it, with no symmetry number or entropy of conformers, so values are for one bond. Changes of conformer and of hydrogen bonds, the moves of protons away from an intermediate's centre or within the reactants' and products' complexes, and a metal's uptake of water are all taken to be fast.", "barriers_and_rates": "The barrier is the largest rise in free energy along the path, from the separate reactants, their complex, or any intermediate that is reached before that rise's top. B3LYP-D4, with estimated thermal terms, judges which minima off the path are so reached. But where such a minimum seemed deep enough to raise the barrier, and its way in lay within about 30 kJ/mol of that top, ωB97M-V at 25 °C settles it for all methods. Every method's barrier is along the path that is lowest by ωB97M-V, which needn't be its own lowest. Rates are Eyring's, with no tunnelling or recrossing. The continuum is that of pure water at 25 °C at every temperature, which is a rough stand-in for a hot or concentrated bath, and its own entropy is counted in the energy. Bringing molecules together costs a gas's entropy here, so a barrier from the separate reactants probably grows too fast with temperature, by roughly 15 kJ/mol in 100 K, and these rates give no reliable activation energy."}, "known_errors": "These calculations missed their check against measurements, in every method. On 31 measured rates of molecules in water, ωB97M-V's barriers are 13 kJ/mol (17%) off on average, which is over a hundredfold in rate. It orders 49 of 53 clearly different pairs of molecules' rates rightly, but its differences are about as far off as the measured ones are large. Against 19 etch rates of Si, Ge and their compounds, each taken as one site's barrier, it's 27 kJ/mol (30%) off, and orders only 16 of 21 clear pairs rightly, so it doesn't predict selectivities. Its 22 activation energies are 30 kJ/mol (51%) too low on average. No molecule tested an oxidation, fluoride's attack on Si, or any bond of Si or Ge but Si–O, and nothing tested HfO₂, ZrO₂, a low-k film or any III–V compound but AlN. For metals, ωB97M-V's barriers are 15 kJ/mol (29%) too low on average for eight exchanges on dissolved Al and Ga. Against nine etch rates of metals' oxides they are 44 (54%) too low, and order only 8 of 14 clear pairs rightly. In our own tests, three new searches in place of the one, with an earlier and less thorough way of following them up, moved 102 barriers by 4 kJ/mol (6%) on average, 13 of them by over 10, and by at most 26. Converging and vibrating the structures again in a triple-zeta basis on every atom moved 21 smaller cases' barriers by 1.2 kJ/mol (1.4%) on average, and by at most 4. The forces leave out the grid's response. Adding it, on a finer grid, moved 34 structures' free energies by 0.3 kJ/mol on average (0.4% of a typical barrier), and by at most 3.", "separate_reactants": {"about": "The zero of every level is the cluster alone at 1 mol/L, and the etchant together with its waters at 13.8 mol/L, which is pure water's 55.3 shared among such clusters, each in the continuum. The cluster's form has OH(Ga) and OH(Ga)(Zn) in place of the named form's O(Ga)(Zn) and OH₂(Ga), since none was found that is clearly lower by ωB97M-V. Its metal has taken up no more water there, so the other levels include any that it then binds.", "cluster": {"centre": "Ga6", "centre's_charge": 1.37, "centre's_neighbours": [{"atoms": "Ga6–O5", "group": "OH(Zn), which leaves", "length_ang": 1.907, "bond_order": 0.54, "charge": -0.97, "hydrogen_bonds_accepted": 0}, {"atoms": "Ga6–O7", "group": "OH", "length_ang": 1.865, "bond_order": 0.61, "charge": -0.89, "hydrogen_bonds_accepted": 1, "angle_from_the_leaving_atom": 97}, {"atoms": "Ga6–O8", "group": "OH", "length_ang": 1.834, "bond_order": 0.72, "charge": -0.93, "hydrogen_bonds_accepted": 0, "angle_from_the_leaving_atom": 114}, {"atoms": "Ga6–O9", "group": "OH", "length_ang": 1.868, "bond_order": 0.61, "charge": -0.89, "hydrogen_bonds_accepted": 1, "angle_from_the_leaving_atom": 106}], "highest_filled_eV": -10.347, "lowest_empty_eV": 0.293}, "etchant_with_its_waters": {"molecules": "4 H₂O", "highest_filled_eV": -11.552}}, "mechanism": "hydrolysis, in which the metal's uptake of water isn't counted as a step of its own", "lowest_path_found": [{"point": "the reactants' complex", "molecules": "GaZnH₉O₇ + 4 H₂O", "free_energy_at_25_C_kJ_per_mol": {"ωB97M-V": -3.5, "PBE0-D3(BJ)": -11.2, "r²SCAN-D4": -14.1, "LC-ωPBE-D3(BJ)": -2.2, "ωB97M-V in C-PCM": -11.7}, "energy_without_thermal_terms_by_ωB97M-V_kJ_per_mol": -69.0, "centre": "Ga6", "centre's_charge": 1.35, "centre's_neighbours": [{"atoms": "Ga6–O5", "group": "OH(Zn), which leaves", "length_ang": 1.887, "bond_order": 0.57, "charge": -0.99, "hydrogen_bonds_accepted": 0}, {"atoms": "Ga6–O7", "group": "OH", "length_ang": 1.866, "bond_order": 0.62, "charge": -0.88, "hydrogen_bonds_accepted": 1, "angle_from_the_leaving_atom": 99}, {"atoms": "Ga6–O8", "group": "OH", "length_ang": 1.877, "bond_order": 0.58, "charge": -0.87, "hydrogen_bonds_accepted": 2, "angle_from_the_leaving_atom": 102}, {"atoms": "Ga6–O9", "group": "OH", "length_ang": 1.838, "bond_order": 0.71, "charge": -0.93, "hydrogen_bonds_accepted": 0, "angle_from_the_leaving_atom": 115}]}, {"point": "saddle 1", "what": "Between the two ends of its descents, Ga6–O5 breaks.", "unstable_mode_per_cm": "69i", "that_mode_mostly_changes": ["O5–Ga6"], "free_energy_at_25_C_kJ_per_mol": {"ωB97M-V": 25.8, "PBE0-D3(BJ)": 37.7, "r²SCAN-D4": 19.3, "LC-ωPBE-D3(BJ)": 36.9, "ωB97M-V in C-PCM": 23.0}, "energy_without_thermal_terms_by_ωB97M-V_kJ_per_mol": -20.0, "centre": "Ga6", "centre's_charge": 1.31, "centre's_neighbours": [{"atoms": "Ga6–O5", "group": "OH(Zn), which leaves", "length_ang": 2.839, "bond_order": 0.12, "charge": -1.01, "hydrogen_bonds_accepted": 1}, {"atoms": "Ga6–O7", "group": "OH", "length_ang": 1.886, "bond_order": 0.57, "charge": -0.89, "hydrogen_bonds_accepted": 1, "angle_from_the_leaving_atom": 76}, {"atoms": "Ga6–O8", "group": "OH", "length_ang": 1.878, "bond_order": 0.59, "charge": -0.89, "hydrogen_bonds_accepted": 1, "angle_from_the_leaving_atom": 77}, {"atoms": "Ga6–O9", "group": "OH", "length_ang": 1.88, "bond_order": 0.64, "charge": -0.97, "hydrogen_bonds_accepted": 0, "angle_from_the_leaving_atom": 177}, {"atoms": "Ga6–O11", "group": "OH", "length_ang": 1.858, "bond_order": 0.66, "charge": -0.96, "hydrogen_bonds_accepted": 0, "angle_from_the_leaving_atom": 73}]}, {"point": "the products' complex", "molecules": "ZnH₇O₄⁺ + GaH₄O₄⁻ + 3 H₂O", "free_energy_at_25_C_kJ_per_mol": {"ωB97M-V": 1.6, "PBE0-D3(BJ)": -8.7, "r²SCAN-D4": -11.2, "LC-ωPBE-D3(BJ)": -0.1, "ωB97M-V in C-PCM": -2.2}, "energy_without_thermal_terms_by_ωB97M-V_kJ_per_mol": -60.0, "centre": "Ga6", "centre's_charge": 1.37, "centre's_neighbours": [{"atoms": "Ga6–O5", "group": "OH₂(Zn), which leaves", "length_ang": 3.739, "bond_order": 0, "charge": -0.86, "hydrogen_bonds_accepted": 0}, {"atoms": "Ga6–O7", "group": "OH", "length_ang": 1.866, "bond_order": 0.61, "charge": -0.89, "hydrogen_bonds_accepted": 1}, {"atoms": "Ga6–O8", "group": "OH", "length_ang": 1.849, "bond_order": 0.7, "charge": -0.94, "hydrogen_bonds_accepted": 0}, {"atoms": "Ga6–O9", "group": "OH", "length_ang": 1.873, "bond_order": 0.59, "charge": -0.88, "hydrogen_bonds_accepted": 1}, {"atoms": "Ga6–O10", "group": "OH", "length_ang": 1.876, "bond_order": 0.58, "charge": -0.86, "hydrogen_bonds_accepted": 2}]}], "barrier": {"at_25_C_kJ_per_mol": {"ωB97M-V": 29.4, "PBE0-D3(BJ)": 48.8, "r²SCAN-D4": 33.4, "LC-ωPBE-D3(BJ)": 39.2, "ωB97M-V in C-PCM": 34.6}, "range_over_the_methods_kJ_per_mol": 19.4, "that_range_as_percent_of_ωB97M-V's_barrier": 66, "by_ωB97M-V_it_runs": "from the reactants' complex to saddle 1", "its_parts_by_ωB97M-V_kJ_per_mol": {"energy_in_a_vacuum": 152.8, "the_continuum": -103.8, "zero_point_energy": -12.8, "thermal_enthalpy": 6.0, "minus_T_times_entropy": -12.8}, "the_same_rise_by_the_structures'_B3LYP-D4_kJ_per_mol": 52.1, "the_same_rise_in_repeats_kJ_per_mol": {"ωB97M-V/def2-QZVPPD": 31.8, "ωB97M-V by Psi4": 28.5}}, "rates": [{"celsius": 25, "barrier_by_ωB97M-V_kJ_per_mol": 29.4, "log10_of_the_rate_per_second_in_pure_water": {"ωB97M-V": 7.6, "PBE0-D3(BJ)": 4.2, "r²SCAN-D4": 6.9, "LC-ωPBE-D3(BJ)": 5.9, "ωB97M-V in C-PCM": 6.7}}, {"celsius": 80, "barrier_by_ωB97M-V_kJ_per_mol": 34.0, "log10_of_the_rate_per_second_in_pure_water": {"ωB97M-V": 7.8, "PBE0-D3(BJ)": 5.9, "r²SCAN-D4": 8.2, "LC-ωPBE-D3(BJ)": 6.2, "ωB97M-V in C-PCM": 8.0}}, {"celsius": 160, "barrier_by_ωB97M-V_kJ_per_mol": 45.7, "log10_of_the_rate_per_second_in_pure_water": {"ωB97M-V": 7.4, "PBE0-D3(BJ)": 6.0, "r²SCAN-D4": 8.2, "LC-ωPBE-D3(BJ)": 6.1, "ωB97M-V in C-PCM": 7.8}}], "net_reaction": {"about": "That bond's reaction with the neutral reagent, between separate molecules in the continuum with no explicit water, each at 1 mol/L but for water, which is pure. The form of [OH][Zn](<-[OH2])(<-[OH2])[O][Ga]([OH])([OH])<-[OH2] that is used has OH(Ga) and OH(Ga)(Zn) in place of the named form's O(Ga)(Zn) and OH₂(Ga), since none was found that is clearly lower by ωB97M-V. Against eight measured equilibria, ωB97M-V's net reactions are 28 kJ/mol (109%) too favourable for the four in which HF replaces a borate's OH, and 6 (47%) off on average for the rest.", "smiles": "O + [OH][Zn](<-[OH2])(<-[OH2])[O][Ga]([OH])([OH])<-[OH2] >> [OH][Ga]([OH])([OH])<-[OH2] + [OH][Zn]([OH])(<-[OH2])<-[OH2]", "free_energy_at_25_C_kJ_per_mol": {"ωB97M-V": 63.7, "PBE0-D3(BJ)": 70.6, "r²SCAN-D4": 71.0, "LC-ωPBE-D3(BJ)": 67.1, "CCSD(T)": 59.6, "ωB97M-V in C-PCM": 85.1}, "energy_without_thermal_terms_by_ωB97M-V_kJ_per_mol": 104.7}, "starts_in_the_search": 12145, "series": ["Ga(OH)₂(H₂O) bound to a metal through O, in which what changes is the group that leaves", "Ga(OH)₂(H₂O)–OZn(OH)(H₂O)₂ with each etchant"], "structures_ang": {"the separate cluster": ["O -1.766 -0.683 -3.042", "Zn -0.853 -0.131 -1.487", "O -1.655 1.372 -0.321", "O 0.998 0.694 -1.856", "O -0.300 -1.306 0.049", "Ga 0.773 -0.483 1.394", "O -0.470 0.799 1.933", "O 1.454 -1.656 2.628", "O 2.139 0.405 0.481", "H -2.630 -1.054 -2.815", "H -1.282 1.260 0.613", "H -2.621 1.342 -0.241", "H 1.544 0.648 -1.005", "H 0.982 1.625 -2.127", "H -0.065 1.530 2.424", "H 0.753 -2.093 3.135", "H 0.032 -2.173 -0.229", "H 2.968 -0.097 0.465"], "the reactants' complex": ["O -1.276 1.722 -2.173", "Zn -0.199 1.617 -0.606", "O -1.180 1.163 1.137", "O 0.924 3.189 0.081", "O 1.251 0.238 -0.613", "Ga 2.199 0.067 1.009", "O 2.853 1.809 1.156", "O 0.810 -0.272 2.226", "O 3.546 -1.184 0.998", "O 0.040 -2.044 -1.505", "O -2.223 -0.718 -2.205", "O -2.811 -0.881 0.509", "O -0.595 -2.428 1.206", "H -1.971 2.389 -2.078", "H -0.516 0.682 1.705", "H -1.872 0.471 0.932", "H 1.254 3.782 -0.612", "H 1.739 2.782 0.529", "H 3.123 2.043 2.056", "H 1.089 -0.292 3.154", "H 0.909 -0.620 -0.962", "H 3.199 -2.074 1.156", "H 0.419 -2.604 -2.198", "H -0.792 -1.655 -1.880", "H -2.773 -0.899 -2.981", "H -1.924 0.247 -2.274", "H -2.730 -0.873 -0.472", "H -2.122 -1.526 0.800", "H -0.078 -1.702 1.632", "H -0.291 -2.428 0.273"], "saddle 1": ["O -1.704 -0.680 0.635", "Zn -0.851 0.463 -0.944", "O -0.123 -1.260 -1.987", "O -1.776 2.285 -0.147", "O 0.881 0.801 -0.018", "Ga 1.958 -1.447 1.341", "O 0.297 -1.161 2.187", "O 1.776 -2.078 -0.418", "O 2.739 -2.930 2.192", "O -2.757 0.107 -1.975", "O 3.134 -0.030 1.591", "O -0.398 1.637 -2.762", "O 0.170 2.579 1.710", "H -2.056 -1.526 0.318", "H 0.604 -1.645 -1.397", "H -0.789 -1.956 -2.085", "H -2.669 2.134 0.198", "H -1.217 2.516 0.641", "H 0.124 -1.873 2.821", "H 2.021 -3.013 -0.474", "H 1.521 1.135 -0.662", "H 2.994 -2.719 3.101", "H -3.536 0.293 -1.427", "H -2.849 0.686 -2.749", "H -0.944 -0.918 1.269", "H 2.696 0.739 1.192", "H 0.392 1.306 -3.219", "H -0.198 2.565 -2.558", "H 0.550 1.871 1.081", "H 0.009 2.119 2.547"], "the products' complex": ["O 1.570 -0.789 2.807", "Zn 0.284 -0.721 1.396", "O -1.200 -2.089 1.410", "O -0.569 1.112 1.272", "O 1.010 -1.008 -0.486", "Ga -2.505 -0.233 -1.497", "O -2.799 0.937 -0.073", "O -3.744 -0.172 -2.867", "O -2.573 -1.946 -0.742", "O -0.764 0.191 -2.054", "O 3.670 0.599 2.060", "O 0.652 2.250 -0.866", "O 3.034 0.784 -0.537", "H 1.823 -1.701 3.012", "H -1.816 -2.012 2.155", "H -1.767 -2.065 0.555", "H -0.056 1.639 0.600", "H -1.483 1.040 0.847", "H -3.606 0.722 0.418", "H -3.716 0.674 -3.337", "H -2.355 -2.652 -1.370", "H 1.823 -0.447 -0.586", "H -0.636 0.048 -3.004", "H 0.355 -0.623 -1.141", "H 2.876 0.065 2.390", "H 3.629 1.441 2.536", "H 1.550 1.857 -0.817", "H 0.135 1.599 -1.399", "H 3.825 0.732 -1.093", "H 3.350 0.767 0.410"]}, "run_times": ["search by a learned potential (OrbMol-v2) plus a model of solvation (30 atoms): 661 s on 32 vCPUs (Intel Xeon).", "convergence of saddles, with the descents to their ends, by B3LYP-D4 in C-PCM water, in PySCF, 2 runs (30 atoms): 498 to 925 s each on 16 vCPUs (AMD EPYC, Intel Xeon).", "relaxation of the lowest candidates by B3LYP-D4 in C-PCM water, in PySCF, 3 runs (30 atoms): 337 to 551 s each on 16 vCPUs (AMD EPYC, Intel Xeon).", "search by a learned potential (OrbMol-v2) plus a model of solvation, 8 runs (11 to 30 atoms): 84 to 735 s each on 16 vCPUs (AMD EPYC, Intel Xeon).", "vibrations by B3LYP-D4 in C-PCM water, in PySCF, 3 runs (30 atoms): 780 to 1,515 s each on 32 vCPUs (AMD EPYC).", "def2-TZVPD single points in PySCF, in four functionals in SMD water, and in ωB97M-V also in C-PCM and a vacuum, 5 runs (30 atoms): 849 to 1,370 s each on 8 vCPUs (AMD EPYC, Intel Xeon).", "relaxation of the lowest candidates by B3LYP-D4 in C-PCM water, in PySCF (18 atoms): 276 s on 8 vCPUs (AMD EPYC).", "vibrations by B3LYP-D4 in C-PCM water, in PySCF (18 atoms): 367 s on 16 vCPUs (AMD EPYC).", "relaxation of the lowest candidates by B3LYP-D4 in C-PCM water, in PySCF, 4 runs (3 to 12 atoms): 17 to 191 s each on 4 vCPUs (AMD EPYC).", "vibrations by B3LYP-D4 in C-PCM water, in PySCF, 4 runs (3 to 12 atoms): 7 to 235 s each on 4 vCPUs (AMD EPYC, Intel Xeon).", "search by a learned potential (OrbMol-v2) plus a model of solvation, 2 runs (3 to 10 atoms): 10 to 220 s each on 4 vCPUs (AMD EPYC).", "ωB97M-V/def2-QZVPPD single point in SMD water, in PySCF, 3 runs (30 atoms): 282 to 798 s each on 32 vCPUs (AMD EPYC, Intel Xeon).", "def2-TZVPD single points in PySCF, in four functionals in SMD water, and in ωB97M-V also in C-PCM and a vacuum, 5 runs (3 to 18 atoms): 18 to 334 s each on 4 vCPUs (AMD EPYC).", "ωB97M-V/def2-QZVPPD single point in SMD water, in PySCF (18 atoms): 237 s on 8 vCPUs (AMD EPYC).", "ωB97M-V/def2-QZVPPD single point in SMD water, in PySCF (12 atoms): 51 s on 4 vCPUs (Intel Xeon)."]}